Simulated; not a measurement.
{"formula": "La3NiAlS7", "space_group": "P6_3", "property": "magnetic ordering temperature, exchange couplings and magnons", "method": {"name": "r²SCAN linear response, with a classical Monte Carlo", "program": "The DFT code and UppASD 6.0.2"}, "notes": ["These values belong to the calculated collinear order, which may well not be the real one, and another order would have others.", "The spins are turned slightly, with all the electrons free to relax, and the energy is mapped on E = −Σ J e·e over pairs of unit vectors, so a positive J favours parallel spins.", "The model leaves out anisotropy, which can hold a collinear order against a small gain.", "The Curie–Weiss temperature is much rougher than an ordering temperature, and can have the wrong sign where couplings compete.", "A coupling's neighbours are the number of such pairs that an atom of its first site has, on average.", "With the same couplings, quantum spins S would have mean-field and Curie–Weiss temperatures (S + 1)/S times as large as these classical ones.", "The remaining notes are on the crystal's structure and ground state.", "r²SCAN can choose the wrong magnetic order, or give one to a crystal that really has none."], "caution": "Some of these results are doubtful; see the notes after them.", "structure": {"cell": {"a": 10.134, "c": 6.127}, "sites": [["La", "6c", 0.1441, 0.3737, 0], ["Ni", "2a", 0, 0, 0.3054], ["Al", "2b", "1/3", "2/3", 0.4224], ["S", "2b", "1/3", "2/3", 0.7842], ["S", "6c", 0.0876, 0.2228, 0.5637], ["S", "6c", 0.0998, 0.5788, 0.2791]], "relaxed_in": "r²SCAN", "starting_structure": "a calculated one from the Materials Project"}, "values": {"neel_temperature_K": null, "mean_field_temperature_K": 121, "curie_weiss_temperature_K": -121, "model_keeps_the_order": false, "magnon_bandwidth_meV": null, "mean_spins_with_what_they_induce_μB": {"Ni": 1.93}, "chief_couplings": [{"pair": "Ni–Ni", "distance_Å": 3.06, "neighbours": 2, "spins": "opposed", "J_meV": -15.4}, {"pair": "Ni–Ni", "distance_Å": 6.13, "neighbours": 2, "spins": "parallel", "J_meV": 0.09}, {"pair": "Ni–Ni", "distance_Å": 9.19, "neighbours": 2, "spins": "opposed", "J_meV": -0.26}, {"pair": "Ni–Ni", "distance_Å": 10.13, "neighbours": 6, "spins": "parallel", "J_meV": -0.03}]}, "ground_state": {"method": "r²SCAN", "program": "dft", "energy_above_hull_meV_per_atom": 0, "magnetic_order": "antiferromagnetic"}, "notes_on_the_results": {"notes": ["In this calculation it is an insulator.", "All of one atom's couplings add up to: Ni +31.3 meV. In such a sum each counts as positive where it favours this order. The model fades them out between 7 and 14 Å, and each sum is of the faded ones, though the chief couplings are given whole. In the model, parallel spins lie 31 meV per spin above this order, with the structure held.", "Cooled in UppASD, the model ends in a spiral or canted state, 0.06 meV per spin below this order. That gain is 0.4% of the cooled state's energy. In that state the Ni–Ni pairs at 10.13 Å that are parallel in this order have a mean cosine of −0.49, and the Ni–Ni pairs at 10.59 Å that are opposed in this order have a mean cosine of +0.49.", "In a classical Monte Carlo (UppASD) the cooled state orders at 6.0 K, against 121 K in mean field. Since that state isn't the collinear order that was calculated, only the mean-field figure, which is nearly the same for both, is given as a value. Its couplings of over a twentieth of the strongest join the spins only into chains. The Monte Carlo's figure then rests on what little holds the order together, and on the shape of the sample that was simulated, so it isn't given as a value. Whether and where the real crystal orders would also depend on quantum fluctuations and on the anisotropy, which is left out.", "The response is on a k-mesh of 45 points, with a smearing of 0.05 eV.", "For Cr, Mn, Fe and Ni, r²SCAN's couplings are usually too strong (judging by Alaei et al., arXiv:2504.15764). Classical spins order too low, which partly hides that in the temperature.", "The remaining notes are on the crystal's structure and ground state.", "Without a U, the gap in r²SCAN of a compound with moments on an open d shell can be several times too narrow."]}, "run_times": {"this_property": ["r²SCAN single point (24 atoms, 45 k-points, spin-polarised, light settings): 34 s on 16 vCPUs (AMD EPYC).", "r²SCAN single point with exchange couplings (24 atoms, 45 k-points, spin-polarised): 2.5 min on 16 vCPUs (Intel Xeon).", "UppASD, classical Heisenberg Monte Carlo temperature scan with the model's ground state (2 spins and 50 couplings per cell, supercells of some thousands of spins): 2.3 min on 2 vCPUs (AMD EPYC).", "Together these used 53 vCPU-minutes."]}}